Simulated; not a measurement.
{"formula": "Ca4LaO(BO3)3", "space_group": "Cm", "property": "point defect", "of": {"defect": "Li on Ca's site", "site": ["Ca", "4b", 0.1287, 0.3186, 0.3381]}, "method": {"name": "r²SCAN supercell at one k-point, searched from several starting structures in PBEsol, corrected for its size, and set against HSE06's band edges", "program": "VASP 6.6.1, with our DFT code for the band edges and the permittivity, and pydefect 0.10.1 for the correction", "known_error": "Twenty-four acceptors' levels were 0.26 eV from measured ones on average, and mostly too deep, and localised holes were up to 0.8 eV too deep; formation energies were 0.5 eV off for Schottky and Frenkel pairs, nearly all in halides, and a like calculation of neutral oxygen vacancies was 0.8 eV off."}, "notes": ["The remaining notes are on the crystal's structure and ground state.", "The gap in r²SCAN is typically 20 to 30% too narrow, by our tests."], "caution": "Some of these results are doubtful; see the notes after them.", "values": {"host_band_gap_eV": 6.06, "stable_charges": [0, -1], "further_charges_may_be_stable": true, "transition_levels": [{"charges": "0/-1", "above_valence_band_eV": 1.39, "below_conduction_band_eV": 4.67, "kind": "hole localised at the defect"}], "formation_energy_with_fermi_level_at_valence_band_top_eV": {"0": 1.49, "-1": 2.87}, "formation_energy_with_fermi_level_in_mid_gap_eV": -0.16, "growth_for_these_energies": {"favours_the_defect": "most", "chemical_potentials_from_elements_at_0_K_eV": {"Li": -2.62, "Ca": -5.37}, "in_equilibrium_with": ["O₂ gas at 1000 K and 1 bar", "solid Ca₃(BO₃)₂ from the Materials Project", "solid La₂₆O₂₇(BO₃)₈ from the Materials Project", "solid Ca₃La₃(BO₃)₅ from the Materials Project", "solid LiCaBO₃ from the Materials Project"]}, "unpaired_electrons": {"0": 1, "-1": 0}, "capture_of_a_carrier": {"charge_before": 0, "captures": "electron", "zero_phonon_line_eV": 4.67, "relaxation_energy_eV": 1.38, "mean_phonon_energy_meV": 79, "huang_rhys_factor": null, "classical_barrier_to_nonradiative_capture_eV": 1.96, "emission_peak_if_radiative_eV": 3.29, "emission_width_at_300_K_eV": 0.81}}, "structure": {"cell": {"a": 8.147, "b": 16.047, "c": 3.628, "beta": 101.4}, "sites": [["Ca", "4b", 0, 0.1144, 0], ["Ca", "4b", 0.1287, 0.3186, 0.3381], ["La", "2a", 0.3532, 0, 0.6652], ["B", "2a", 0.7412, 0, 0.3764], ["B", "4b", 0.3128, 0.1958, 0.7578], ["O", "2a", 0.1734, 0, 0.0818], ["O", "2a", 0.5683, 0, 0.279], ["O", "4b", 0.1601, 0.1687, 0.5588], ["O", "4b", 0.322, 0.2707, 0.9453], ["O", "4b", 0.326, 0.4252, 0.4247], ["O", "4b", 0.4554, 0.1485, 0.7631]], "relaxed_in": "r²SCAN", "starting_structure": "a measured one from the Crystallography Open Database"}, "ground_state": {"method": "r²SCAN", "program": "our DFT code", "energy_above_hull_meV_per_atom": 1, "magnetic_order": "none"}, "notes_on_the_results": {"notes": ["Charges from +1 to −1 were calculated, in a supercell of 72 atoms whose images lie 9.8 Å apart. There, at one mean-value k-point, away from Γ, VASP relaxed ten defect structures with PBEsol, and then, with r²SCAN, the best at each charge that the defect held. A relaxation stops, often at its first step in the second functional, once it is predicted to gain under 4 meV more in the first or 8 meV in the second, and that gain is counted. One that runs out of steps may have up to 50 meV left. The size correction (after Kumagai and Oba) uses a static permittivity of 8.8 to 14.7 by axis. Of two sites it is on the one that is lowest at a charge of −1, by 0.28 eV in PBEsol. Its other charges were started only there, and on another site its levels may differ.", "Aligned by the mean electrostatic potential, HSE06's valence-band top lies 0.78 eV below r²SCAN's, and its conduction-band bottom 0.33 eV above r²SCAN's, whose gap is 4.95 eV with the supercell's settings. Unless it is said below, a deep level stays put while those edges move, so its depth changes by that edge's shift.", "At the level (0/−1) the hole is localised on a single O (one with 1 B, 2 Ca and 1 La neighbours). Its energy is taken from the orbital that it empties, in the distorted cell with that orbital filled, since r²SCAN would spread it out, and moves with the valence-band top from r²SCAN to HSE06. It isn't known whether the defect can turn positive, since no starting structure put a second hole into the first one's distortion.", "At a charge of −1, it has 4 O at 1.99 to 2.13 Å, where Ca had 6 O at 2.33 to 2.56 Å and 1 B at 2.75 Å (of which 1 B is now 3.50 Å away and 3 O are now 3.23 to 3.41 Å away), and lies 0.8 Å off the site. At a charge of 0 the defect has the localised hole. 67% of its orbital is on one O, with 26% in all on two more O nearby. The first O's bond to B, of 1.37 Å, lengthens by 0.02 Å, its 2 bonds to Ca, of 2.34 Å, lengthen by between 0.14 and 0.19 Å, and its bond to La, of 2.92 Å, lengthens by 0.55 Å. The O moves 0.37 Å relative to those neighbours.", "These energies put the crystal 1 meV per atom above its competing phases of other formulas, which is within the functional's error, so it is taken as level with them, which narrows the chemical potentials' range or fixes them.", "At a charge of 0 the defect can capture an electron from the conduction-band bottom, which frees 4.67 eV. The atoms then move, by 4.3 amu^½ Å in mass-weighted distance, and give 1.38 eV to phonons, so the emission peaks at 3.29 eV. Of that relaxation, 0.48 eV is the correction for the cell's size, mostly for the ions' polarisation beyond it. The motion and its forces are only those within the cell. By the forces that set off that motion, the phonons' mean energy is 79 meV, and so the Huang–Rhys factor is 18. That makes the band 0.78 eV wide at half its height in the cold, and 0.81 eV at 300 K. The two states' parabolas cross 2.0 eV up, which is the classical barrier to capture without light. Any error in HSE06's gap passes into these energies. Stiff modes rule the phonons' mean energy, and far softer ones the atoms' motion, so that Huang–Rhys factor can't be trusted. The electron is taken from its band's edge, though by this method it first traps itself in this crystal, by 0.71 eV, which would lower the zero-phonon line by as much. In our tests in GaN, this method's emission peaks were 0.15 to 0.9 eV too low.", "Much of the conduction-band bottom lies on La, whose 4f levels r²SCAN misplaces, so the defect's levels are less sure than usual.", "By this method a hole also traps itself in the perfect crystal, by 0.88 eV, so no more than the rest of its depth binds it to the defect.", "O₂ is taken as no richer than at 1000 K and 1 bar, and all else is at 0 K. With the Fermi level less than 3.19 eV below the conduction-band bottom its energy is below zero, so it would form until it had pushed the Fermi level back.", "Only the nearest neighbours are listed, so longer bonds may be left out. HSE06 often makes so wide a gap too narrow, by a few tenths of an eV or, in the widest, by over 2 eV, so levels may lie further from one edge or both than is given, and one just inside the true gap may be missed. The edges' error also passes into the formation energies of charged states, and of those with a shallow or localised carrier."]}, "run_times": {"this_property": ["Our DFT code, r²SCAN single point (18 atoms, 48 k-points): 15 s on 4 vCPUs (AMD EPYC).", "Our DFT code, HSE06 single point (18 atoms, 24 k-points): 41 s on 16 vCPUs (AMD EPYC).", "Our DFT code, r²SCAN single point with band energies (18 atoms, 81 k-points, bands at 4 k-points): 18 s on 4 vCPUs (AMD EPYC).", "Our DFT code, r²SCAN DFPT Γ-point phonons, permittivity and Born charges with their ground state (18 atoms, 48 k-points, further k-points of its own for the field's response): 48 s on 16 vCPUs (AMD EPYC).", "pydefect, finite-size charge corrections, 20 runs: 2 to 5 s each on 4 vCPUs, summing to 54 s.", "Its runs, timed or not, include those on the perfect crystal, and any on an element, but not those behind its hull of competing phases."]}}